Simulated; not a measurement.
{"material": "amorphous SiO₂/largely crystalline HfO₂ with an oxide layer of 75% Be and 25% Mg", "family": "dipole layers between amorphous silica and largely crystalline hafnia", "design": {"dopant": "Be", "codopant": "Mg", "share": 25}, "added_cations_1e14_per_cm2": {"Be": 5.44, "Mg": 1.81}, "method": "Learned potentials made this structure. NEP89 quenched the two films, and PET-MAD relaxed them, and then, with every mass set to 25 u, melted the middle of the stack at 5000 K, held it at 3200 K for 4.5 ps, cooled it to 1400 K in 9 ps and then to 100 K, and relaxed it. r²SCAN at 500 eV (PAW, Γ point, dipole correction) then relaxed it for up to 12 steps, towards 0.12 eV/Å. Atoms tagged 0 stayed where the potentials put them, and those tagged 2 moved as one body. The undoped stacks' and crystalline oxides' values were calculated beforehand in the DFT code, with the same PAW files. A threshold shift is the vacuum step of a blank, which is the same stack with a layer of HfO₂, less this stack's.", "check_against_measurements": "This method missed its check: for six elements, differences between mean shifts were 0.32 V off, where 0.25 was allowed and predicting no change gives 0.44. That supports a large change's direction, and not its size. The other quantities are unchecked. No measured shift was compared for Be.", "limits": "There is no silicon channel, gate metal or fixed charge, and the layer was put at the interface by hand. The potentials have no explicit long-range electrostatics. PET-MAD's energies favour large dipoles more than r²SCAN's do, so it probably exaggerates differences between layers. The slab's free faces can set its gap. The melt's height is fixed by an assumed volume for each oxide, which the added thickness mostly repeats.", "note": "This is one small glass. Its step scatters from glass to glass by 0.6 to 1.2 V, depending on the layer, so only the mean of many is a prediction. A state's shares are as the DFT code divides it among the atoms, and another division would give other shares.", "zero_of_the_shifts": "The blank only adds HfO₂ to HfO₂, which should shift nothing, yet its vacuum step lies 0.26 ± 0.05 V from that of the stack with no layer, for an unknown cause. So the zero of these shifts is unsure by about that much, and those from the blank were mostly more negative than the measured ones.", "threshold_shift_of_all_cells_V": {"mean": 0.016, "standard_error": 0.08, "cells": 127, "mean_from_the_stack_with_no_layer": 0.277}, "r2SCAN": {"vacuum_step_hafnia_less_silica_eV": -2.608, "slab_gap_eV": 2.602, "highest_filled_state_shares": {"O": 0.94, "Si": 0.03, "Hf": 0.0, "Mg": 0.02, "Be": 0.01}, "lowest_empty_state_shares": {"O": 0.36, "Si": 0.0, "Hf": 0.64, "Mg": 0.0, "Be": 0.0}, "threshold_shift_V": 0.933, "largest_force_left_eV_per_angstrom": 0.358, "dopants": {"Be": {"effective_coordination_number": 3.1, "oxygen_bond_angstrom": 1.58, "share_of_its_oxygens_on_Si": 0.56, "share_of_its_oxygens_on_Hf": 0.5}, "Mg": {"effective_coordination_number": 3.8, "oxygen_bond_angstrom": 1.978, "share_of_its_oxygens_on_Si": 0.75, "share_of_its_oxygens_on_Hf": 0.38}}, "Si_O_Si_bridges": 39, "oxygens_on_one_Si": 18, "O_O_bonds": 0}, "structure_from_the_learned_potentials": {"cell_angstrom": [10.5, 10.5, 28.0], "elements": "O O O Si O O O Si Si Si O O O O Si O O O O O O O O O O Si Si O O O Si Si O Si O O Si O O O Si Si Si O Si O O Si O O O O O O O O Si O Si O O Si Si O Si O Si Si O Si O O O Hf O O Hf O O Hf O O O Hf O O Hf Hf Hf O O Hf Hf O O O Hf Hf O O O O O O O Hf O Hf Hf Hf O O O O O O O Hf O O Hf O O Hf O Hf O O O Hf Hf O Hf O O O O O O O O Hf Hf O O O Mg O Be Be Be O Mg Be O O Be Be O O", "tags": "1001110110101101100000101001101011100010000010100111001000101100001101112212211111121222211122112122221221111212122211112211211111112121122221211111111111111111", "positions_angstrom": [[4.115, 0.637, 16.578], [8.244, 7.063, 5.246], [1.873, 1.411, 7.065], [1.331, 4.867, 13.832], [1.429, 4.618, 12.26], [2.127, 6.023, 10.204], [1.326, 9.439, 7.334], [9.229, 5.346, 14.555], [10.12, 2.776, 9.672], [7.905, 9.722, 8.542], [6.865, 5.092, 11.696], [9.821, 8.393, 6.524], [5.757, 9.562, 12.255], [7.678, 6.185, 17.356], [4.308, 3.884, 6.454], [8.419, 9.921, 11.985], [5.758, 3.22, 10.259], [9.495, 9.501, 8.871], [7.973, 9.884, 5.331], [5.726, 4.216, 5.731], [7.394, 2.097, 5.598], [3.8, 10.243, 7.56], [9.059, 10.193, 15.171], [7.485, 3.846, 7.648], [7.519, 6.035, 9.303], [7.238, 3.66, 6.035], [0.405, 1.994, 6.815], [1.049, 3.41, 10.031], [8.148, 6.631, 14.461], [1.698, 5.361, 7.801], [2.675, 0.134, 13.77], [2.68, 9.256, 8.182], [3.449, 3.912, 10.603], [2.041, 9.619, 11.256], [9.697, 1.63, 10.807], [7.784, 0.582, 7.661], [1.443, 4.853, 6.271], [3.001, 4.612, 5.76], [0.919, 3.458, 14.528], [8.394, 4.509, 5.256], [8.338, 4.94, 8.506], [3.43, 1.327, 7.455], [1.965, 6.646, 8.74], [0.536, 7.417, 8.797], [7.079, 9.156, 11.403], [4.382, 4.26, 8.058], [9.118, 4.031, 9.638], [0.031, 8.687, 7.927], [7.431, 8.528, 7.503], [2.422, 9.756, 9.7], [3.942, 9.634, 13.985], [2.44, 0.411, 12.2], [0.649, 3.451, 6.178], [0.347, 5.81, 5.467], [7.189, 7.551, 11.596], [4.195, 2.248, 6.367], [9.213, 5.822, 5.782], [9.158, 5.789, 7.409], [6.253, 3.564, 11.812], [9.852, 1.128, 5.934], [4.71, 7.272, 13.541], [9.795, 0.253, 11.775], [8.248, 0.815, 6.107], [3.086, 7.684, 8.122], [8.273, 8.459, 6.088], [10.147, 2.132, 8.21], [1.988, 4.505, 10.77], [4.392, 3.329, 9.432], [3.798, 1.894, 8.927], [3.72, 2.031, 15.778], [2.781, 8.369, 11.906], [4.983, 7.814, 16.711], [9.23, 1.129, 20.478], [5.307, 9.966, 21.179], [8.83, 4.285, 13.494], [4.033, 2.823, 22.376], [5.506, 6.286, 20.866], [1.993, 2.493, 19.296], [9.624, 8.063, 20.145], [3.84, 6.708, 15.238], [2.445, 7.85, 16.452], [9.838, 6.057, 18.863], [2.584, 2.589, 16.841], [2.926, 7.848, 22.123], [9.899, 8.02, 16.52], [1.138, 4.499, 20.683], [5.4, 2.753, 20.836], [7.86, 1.086, 22.014], [0.469, 6.495, 20.666], [4.961, 3.007, 15.658], [9.808, 9.866, 18.398], [0.519, 2.948, 16.349], [2.686, 4.502, 21.986], [3.487, 9.803, 22.571], [9.034, 3.863, 20.116], [7.341, 7.236, 19.786], [0.068, 2.697, 20.943], [2.496, 4.475, 18.639], [6.106, 8.234, 21.668], [6.955, 6.074, 22.364], [3.892, 4.406, 20.34], [6.421, 4.472, 20.459], [7.578, 9.039, 17.206], [8.82, 9.607, 21.976], [1.232, 8.444, 21.213], [8.168, 8.441, 15.33], [9.305, 2.431, 17.542], [8.829, 0.561, 17.108], [8.902, 4.452, 18.038], [8.081, 7.708, 21.538], [0.7, 4.272, 17.801], [9.229, 2.756, 22.496], [3.653, 5.403, 17.182], [1.555, 2.832, 22.548], [1.657, 6.257, 22.427], [1.21, 0.84, 21.008], [4.761, 9.606, 18.724], [8.746, 7.642, 18.34], [4.887, 2.382, 18.633], [5.55, 5.454, 15.221], [10.318, 9.936, 20.415], [3.96, 7.876, 20.465], [2.063, 9.878, 18.206], [5.822, 5.351, 17.25], [6.244, 0.143, 22.754], [5.646, 9.785, 16.924], [3.01, 1.578, 14.416], [0.304, 0.896, 16.187], [9.374, 4.571, 16.021], [3.622, 7.677, 18.376], [1.056, 9.243, 16.579], [6.411, 9.406, 14.939], [7.992, 4.4, 21.861], [5.138, 6.399, 18.852], [6.523, 1.025, 20.45], [2.112, 6.456, 19.183], [6.838, 1.022, 17.241], [6.754, 2.838, 22.344], [9.385, 6.132, 21.874], [3.91, 1.027, 20.5], [4.111, 6.114, 22.385], [3.217, 1.122, 18.549], [2.786, 1.222, 22.147], [6.908, 3.748, 17.729], [5.196, 3.873, 13.033], [2.72, 5.356, 14.45], [6.409, 6.254, 13.19], [7.192, 2.354, 12.209], [5.197, 4.014, 14.499], [6.172, 2.363, 17.759], [10.432, 0.345, 14.566], [1.374, 9.934, 14.563], [8.951, 2.644, 12.689], [7.241, 6.215, 10.739], [10.085, 1.027, 13.199], [0.208, 5.986, 14.231], [4.021, 8.407, 12.755], [5.507, 9.691, 13.729], [0.41, 9.677, 11.351], [6.992, 9.663, 9.856]]}, "structure_after_r2SCAN": {"cell_angstrom": [10.5, 10.5, 28.0], "elements": "O O O Si O O O Si Si Si O O O O Si O O O O O O O O O O Si Si O O O Si Si O Si O O Si O O O Si Si Si O Si O O Si O O O O O O O O Si O Si O O Si Si O Si O Si Si O Si O O O Hf O O Hf O O Hf O O O Hf O O Hf Hf Hf O O Hf Hf O O O Hf Hf O O O O O O O Hf O Hf Hf Hf O O O O O O O Hf O O Hf O O Hf O Hf O O O Hf Hf O Hf O O O O O O O O Hf Hf O O O Mg O Be Be Be O Mg Be O O Be Be O O", "tags": "1001110110101101100000101001101011100010000010100111001000101100001101112212211111121222211122112122221221111212122211112211211111112121122221211111111111111111", "positions_angstrom": [[4.335, 0.968, 16.586], [8.244, 7.063, 5.246], [1.873, 1.411, 7.065], [1.493, 5.206, 13.718], [1.572, 4.618, 12.239], [2.179, 6.042, 10.2], [1.326, 9.439, 7.334], [9.337, 5.51, 14.567], [10.151, 2.801, 9.657], [7.905, 9.722, 8.542], [6.99, 5.154, 11.738], [9.821, 8.393, 6.524], [5.817, 9.567, 12.219], [7.978, 6.87, 17.12], [4.308, 3.884, 6.454], [8.541, 9.997, 11.985], [5.806, 3.289, 10.261], [9.495, 9.501, 8.871], [7.973, 9.884, 5.331], [5.726, 4.216, 5.731], [7.394, 2.097, 5.598], [3.8, 10.243, 7.56], [9.383, 10.338, 15.26], [7.485, 3.846, 7.648], [7.521, 6.038, 9.304], [7.238, 3.66, 6.035], [0.405, 1.994, 6.815], [1.077, 3.452, 10.003], [8.308, 6.821, 14.434], [1.698, 5.361, 7.801], [2.985, 0.342, 13.835], [2.68, 9.256, 8.182], [3.497, 3.904, 10.59], [2.238, 9.729, 11.296], [9.785, 1.67, 10.808], [7.784, 0.582, 7.661], [1.443, 4.853, 6.271], [3.001, 4.612, 5.76], [1.297, 3.888, 14.632], [8.394, 4.509, 5.256], [8.338, 4.94, 8.506], [3.43, 1.327, 7.455], [1.965, 6.646, 8.74], [0.536, 7.417, 8.797], [7.216, 9.218, 11.404], [4.382, 4.26, 8.058], [9.138, 4.049, 9.636], [0.031, 8.687, 7.927], [7.431, 8.528, 7.503], [2.423, 9.809, 9.696], [4.207, 9.885, 14.297], [2.748, 0.486, 12.242], [0.649, 3.451, 6.178], [0.347, 5.81, 5.467], [7.345, 7.616, 11.574], [4.195, 2.248, 6.367], [9.213, 5.822, 5.782], [9.158, 5.789, 7.409], [6.319, 3.635, 11.813], [9.852, 1.128, 5.934], [5.06, 7.587, 13.49], [9.921, 0.356, 11.82], [8.248, 0.815, 6.107], [3.086, 7.684, 8.122], [8.273, 8.459, 6.088], [10.147, 2.132, 8.21], [2.05, 4.514, 10.727], [4.436, 3.323, 9.421], [3.798, 1.894, 8.927], [3.957, 2.323, 15.749], [3.109, 8.492, 11.831], [5.342, 8.102, 16.636], [9.618, 1.551, 20.442], [5.695, 10.387, 21.143], [8.711, 4.223, 13.924], [4.421, 3.245, 22.34], [5.894, 6.708, 20.83], [2.375, 2.936, 19.319], [10.013, 8.484, 20.14], [4.022, 7.171, 15.159], [2.77, 8.356, 16.525], [10.096, 6.456, 18.86], [2.85, 2.93, 16.808], [3.314, 8.27, 22.087], [10.264, 8.308, 16.591], [1.526, 4.921, 20.647], [5.788, 3.175, 20.8], [8.248, 1.508, 21.978], [0.857, 6.917, 20.63], [5.271, 3.248, 15.725], [10.059, 10.266, 18.369], [0.789, 3.347, 16.403], [3.074, 4.924, 21.95], [3.875, 10.225, 22.535], [9.396, 4.258, 20.096], [7.693, 7.625, 19.763], [0.456, 3.119, 20.907], [2.857, 4.89, 18.611], [6.493, 8.656, 21.632], [7.343, 6.495, 22.327], [4.28, 4.828, 20.304], [6.808, 4.893, 20.423], [7.853, 9.521, 17.262], [9.208, 10.029, 21.94], [1.62, 8.866, 21.177], [8.449, 8.56, 15.464], [9.554, 2.84, 17.562], [9.035, 0.95, 17.042], [9.17, 4.843, 18.042], [8.469, 8.13, 21.502], [1.032, 4.64, 17.875], [9.617, 3.178, 22.46], [3.915, 5.886, 17.076], [1.943, 3.254, 22.512], [2.045, 6.679, 22.391], [1.598, 1.262, 20.972], [5.063, 9.961, 18.59], [9.103, 8.117, 18.355], [5.201, 2.817, 18.513], [5.68, 5.726, 15.1], [10.705, 10.358, 20.378], [4.348, 8.298, 20.428], [2.236, 10.392, 18.285], [6.145, 5.968, 17.091], [6.632, 0.565, 22.718], [5.944, 10.178, 16.774], [3.293, 1.855, 14.372], [0.477, 1.318, 16.124], [9.777, 5.058, 16.093], [3.974, 8.068, 18.33], [1.292, 9.681, 16.641], [6.762, 9.518, 14.884], [8.38, 4.821, 21.825], [5.456, 6.748, 18.816], [6.911, 1.446, 20.413], [2.467, 6.87, 19.181], [7.06, 1.476, 16.976], [7.142, 3.26, 22.308], [9.773, 6.554, 21.838], [4.298, 1.448, 20.464], [4.499, 6.536, 22.349], [3.555, 1.534, 18.543], [3.173, 1.644, 22.111], [7.168, 4.308, 17.546], [5.299, 3.931, 13.071], [2.73, 6.083, 14.245], [6.647, 6.4, 13.213], [7.298, 2.442, 12.166], [5.433, 4.247, 14.505], [6.293, 2.912, 17.346], [10.65, 0.602, 14.585], [1.622, 10.26, 14.614], [8.993, 2.769, 12.786], [7.334, 6.262, 10.74], [10.18, 1.194, 13.215], [0.162, 6.123, 13.848], [4.512, 8.452, 12.318], [5.659, 9.54, 13.788], [0.609, 9.803, 11.523], [7.023, 9.709, 9.874]]}, "run_times": ["melt and quench of 2 cells with the learned potential PET-MAD, 64 runs (160 atoms): 1,995 to 9,053 s each on 4 vCPUs (AMD EPYC, Intel Xeon).", "r²SCAN relaxation, 128 runs (160 atoms): 138 to 1,126 s each on 16 vCPUs (AMD EPYC, Intel Xeon).", "HSE06 single point, 4 runs (160 atoms): 583 to 738 s each on 16 vCPUs (Intel Xeon)."]}